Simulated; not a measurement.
{"material": "amorphous SiO₂/largely crystalline HfO₂ with an oxide layer of 75% Sn and 25% Lu", "family": "dipole layers between amorphous silica and largely crystalline hafnia", "design": {"dopant": "Lu", "codopant": "Sn", "share": 75}, "added_cations_1e14_per_cm2": {"Lu": 1.81, "Sn": 5.44}, "method": "Learned potentials made this structure. NEP89 quenched the two films, and PET-MAD relaxed them, and then, with every mass set to 25 u, melted the middle of the stack at 5000 K, held it at 3200 K for 4.5 ps, cooled it to 1400 K in 9 ps and then to 100 K, and relaxed it. r²SCAN at 500 eV (PAW, Γ point, dipole correction) then relaxed it for up to 12 steps, towards 0.12 eV/Å. Atoms tagged 0 stayed where the potentials put them, and those tagged 2 moved as one body. The undoped stacks' and crystalline oxides' values were calculated beforehand in the DFT code, with the same PAW files. A threshold shift is the vacuum step of a blank, which is the same stack with a layer of HfO₂, less this stack's.", "check_against_measurements": "This method missed its check: for six elements, differences between mean shifts were 0.32 V off, where 0.25 was allowed and predicting no change gives 0.44. That supports a large change's direction, and not its size. The other quantities are unchecked. No measured shift was compared for Lu. No measured shift was compared for Sn.", "limits": "There is no silicon channel, gate metal or fixed charge, and the layer was put at the interface by hand. The potentials have no explicit long-range electrostatics. PET-MAD's energies favour large dipoles more than r²SCAN's do, so it probably exaggerates differences between layers. The slab's free faces can set its gap. The melt's height is fixed by an assumed volume for each oxide, which the added thickness mostly repeats.", "note": "This is one small glass. Its step scatters from glass to glass by 0.6 to 1.2 V, depending on the layer, so only the mean of many is a prediction. A state's shares are as the DFT code divides it among the atoms, and another division would give other shares.", "zero_of_the_shifts": "The blank only adds HfO₂ to HfO₂, which should shift nothing, yet its vacuum step lies 0.26 ± 0.05 V from that of the stack with no layer, for an unknown cause. So the zero of these shifts is unsure by about that much, and those from the blank were mostly more negative than the measured ones. This layer's mean shift is negative from the blank and positive from the stack with no layer, so the calculation doesn't show which way it moves a threshold.", "threshold_shift_of_all_cells_V": {"mean": -0.09, "standard_error": 0.071, "cells": 122, "mean_from_the_stack_with_no_layer": 0.162}, "r2SCAN": {"vacuum_step_hafnia_less_silica_eV": -1.25, "slab_gap_eV": 2.634, "highest_filled_state_shares": {"O": 0.95, "Si": 0.0, "Hf": 0.05, "Sn": 0.0, "Lu": 0.0}, "lowest_empty_state_shares": {"O": 0.57, "Si": 0.02, "Hf": 0.05, "Sn": 0.35, "Lu": 0.01}, "threshold_shift_V": -0.39, "largest_force_left_eV_per_angstrom": 0.111, "dopants": {"Lu": {"effective_coordination_number": 4.95, "oxygen_bond_angstrom": 2.211, "share_of_its_oxygens_on_Si": 0.36, "share_of_its_oxygens_on_Hf": 0.91}, "Sn": {"effective_coordination_number": 5.07, "oxygen_bond_angstrom": 2.046, "share_of_its_oxygens_on_Si": 0.25, "share_of_its_oxygens_on_Hf": 0.67}}, "Si_O_Si_bridges": 42, "oxygens_on_one_Si": 12, "O_O_bonds": 0}, "HSE06_on_that_structure": {"vacuum_step_hafnia_less_silica_eV": -1.349, "slab_gap_eV": 3.71}, "structure_from_the_learned_potentials": {"cell_angstrom": [10.5, 10.5, 29.0], "elements": "O O Si O Si O Si O O O O Si O Si O O Si O O O O O O Si O O O O Si O O O Si Si Si O O Si O O Si O Si O O Si Si O O Si O Si Si O Si Si O O O O O O O O O O O Si O O Si Si O O Hf Hf O O O Hf Hf O O O O Hf Hf O Hf O Hf Hf O O O O O O O Hf Hf O O O O O O O O O Hf Hf O O O Hf Hf O O Hf O Hf O O O O Hf O Hf Hf O Hf Hf O O O O O Hf O Hf O O O O Sn O O Sn O Sn O O Lu O Sn O O O Sn Sn O O O O O Lu", "tags": "00001100111011010101000000110000100001011011001110101111010001100100101011122122111212212221211121221111211112211212122221222111222112221212122111111111111111111111111", "positions_angstrom": [[2.664, 7.051, 7.455], [5.564, 3.476, 7.926], [6.219, 0.589, 6.956], [2.446, 10.055, 8.866], [7.232, 0.666, 15.479], [8.314, 10.322, 10.296], [6.163, 3.412, 6.425], [1.375, 8.033, 5.422], [10.374, 2.465, 14.131], [6.808, 7.063, 10.093], [0.231, 6.951, 12.367], [8.824, 4.387, 7.244], [6.867, 0.312, 13.905], [5.33, 2.363, 11.337], [7.292, 1.156, 8.068], [1.326, 5.519, 10.512], [5.41, 6.345, 5.932], [4.245, 7.365, 9.671], [6.736, 7.254, 5.623], [0.271, 10.49, 10.072], [0.376, 8.959, 7.673], [8.032, 5.595, 7.924], [9.531, 3.603, 8.484], [0.558, 3.048, 8.506], [3.46, 4.846, 8.504], [6.916, 9.828, 6.222], [0.099, 0.11, 15.64], [5.285, 8.566, 11.851], [0.179, 8.973, 6.075], [4.008, 6.889, 5.238], [3.392, 2.081, 8.526], [5.607, 4.732, 5.608], [1.28, 4.056, 11.214], [7.649, 8.38, 6.414], [3.836, 6.4, 8.382], [9.908, 4.815, 6.103], [5.872, 1.86, 5.959], [9.609, 0.208, 11.182], [5.21, 6.528, 7.531], [1.132, 8.057, 10.048], [6.745, 4.206, 13.441], [7.77, 8.082, 8.024], [5.583, 8.152, 10.274], [9.416, 6.725, 9.908], [9.162, 8.438, 5.776], [3.307, 0.58, 7.904], [8.041, 6.833, 9.032], [9.431, 1.746, 11.698], [10.431, 4.106, 12.109], [0.934, 4.253, 5.998], [4.356, 1.198, 11.986], [4.21, 3.451, 8.79], [7.018, 0.398, 9.574], [6.48, 1.588, 10.547], [1.002, 9.383, 9.137], [9.599, 2.907, 12.807], [0.987, 2.714, 5.376], [4.602, 3.407, 10.361], [1.383, 4.032, 7.527], [1.86, 5.415, 5.364], [4.829, 0.07, 7.652], [1.16, 2.983, 9.995], [8.219, 3.65, 13.222], [2.594, 0.757, 6.449], [7.766, 3.491, 6.444], [5.94, 1.385, 16.214], [0.278, 0.039, 5.568], [2.464, 6.873, 5.835], [6.001, 9.603, 9.615], [0.528, 1.597, 7.757], [0.341, 6.83, 10.769], [1.073, 1.298, 6.228], [9.999, 8.952, 17.952], [4.026, 0.576, 14.404], [8.668, 9.048, 19.73], [2.346, 8.654, 23.341], [0.875, 8.657, 21.948], [2.462, 6.853, 19.669], [8.846, 8.665, 21.741], [2.347, 1.652, 23.341], [5.991, 6.692, 18.15], [10.077, 10.452, 20.151], [9.842, 3.463, 20.026], [1.2, 10.406, 23.762], [9.756, 9.774, 12.476], [2.346, 5.15, 23.339], [10.263, 3.404, 22.226], [3.813, 6.133, 15.226], [7.6, 5.156, 23.325], [3.644, 6.903, 23.711], [5.009, 6.905, 22.235], [5.562, 1.597, 19.582], [3.643, 10.404, 23.716], [6.874, 6.898, 16.21], [0.987, 4.526, 15.526], [4.777, 10.248, 20.093], [8.846, 1.655, 21.743], [1.93, 6.911, 16.785], [0.878, 5.153, 21.942], [5.007, 10.404, 22.238], [3.596, 5.053, 19.568], [8.303, 1.901, 15.722], [4.582, 5.194, 17.723], [10.033, 1.353, 17.922], [3.592, 8.658, 21.755], [7.246, 5.142, 18.547], [10.005, 6.908, 20.009], [7.231, 2.417, 18.818], [1.661, 0.581, 13.147], [6.122, 8.656, 21.942], [5.01, 3.404, 22.235], [0.866, 7.365, 18.5], [7.488, 0.11, 19.736], [6.124, 1.653, 21.949], [9.772, 7.892, 14.979], [10.265, 6.905, 22.224], [3.685, 8.597, 19.567], [8.897, 6.908, 23.693], [6.454, 10.403, 23.76], [7.599, 8.656, 23.327], [8.85, 5.157, 21.74], [9.153, 5.086, 18.954], [1.199, 3.405, 23.762], [8.895, 10.408, 23.704], [3.596, 1.652, 21.755], [1.886, 9.23, 18.829], [8.627, 8.072, 16.562], [9.208, 3.828, 17.276], [7.601, 1.654, 23.331], [10.261, 10.408, 22.228], [3.644, 3.4, 23.711], [3.784, 1.348, 16.319], [8.983, 1.659, 19.58], [6.124, 5.156, 21.941], [6.455, 3.408, 23.756], [1.202, 6.902, 23.756], [4.985, 6.865, 19.986], [8.894, 3.406, 23.696], [0.549, 9.693, 13.961], [3.596, 5.151, 21.755], [10.371, 2.575, 16.119], [0.878, 1.656, 21.946], [6.456, 6.907, 23.755], [4.469, 8.106, 17.689], [4.296, 1.736, 18.164], [0.965, 0.007, 17.465], [7.548, 7.931, 18.504], [6.363, 4.366, 15.039], [5.714, 6.455, 14.655], [3.458, 3.064, 15.179], [5.205, 9.987, 13.222], [4.844, 3.45, 20.145], [6.488, 5.775, 12.983], [0.64, 6.454, 14.35], [9.803, 6.406, 17.524], [3.31, 8.146, 15.89], [1.754, 1.844, 16.777], [5.752, 3.21, 12.649], [7.732, 9.792, 16.183], [2.753, 4.771, 16.445], [2.931, 2.036, 13.353], [2.166, 4.443, 18.36], [4.972, 8.413, 14.615], [1.934, 8.219, 14.37], [2.479, 3.616, 12.238], [2.817, 10.001, 16.518], [7.12, 3.349, 16.871]]}, "structure_after_r2SCAN": {"cell_angstrom": [10.5, 10.5, 29.0], "elements": "O O Si O Si O Si O O O O Si O Si O O Si O O O O O O Si O O O O Si O O O Si Si Si O O Si O O Si O Si O O Si Si O O Si O Si Si O Si Si O O O O O O O O O O O Si O O Si Si O O Hf Hf O O O Hf Hf O O O O Hf Hf O Hf O Hf Hf O O O O O O O Hf Hf O O O O O O O O O Hf Hf O O O Hf Hf O O Hf O Hf O O O O Hf O Hf Hf O Hf Hf O O O O O Hf O Hf O O O O Sn O O Sn O Sn O O Lu O Sn O O O Sn Sn O O O O O Lu", "tags": "00001100111011010101000000110000100001011011001110101111010001100100101011122122111212212221211121221111211112211212122221222111222112221212122111111111111111111111111", "positions_angstrom": [[2.664, 7.051, 7.455], [5.564, 3.476, 7.926], [6.219, 0.589, 6.956], [2.446, 10.055, 8.866], [7.026, 0.301, 15.289], [8.308, 10.281, 10.066], [6.163, 3.412, 6.425], [1.375, 8.033, 5.422], [10.267, 2.067, 13.955], [6.806, 6.963, 10.05], [0.116, 7.18, 12.299], [8.824, 4.387, 7.244], [6.679, -0.007, 13.712], [5.142, 2.171, 11.281], [7.292, 1.156, 8.068], [1.278, 5.503, 10.693], [5.41, 6.345, 5.932], [4.212, 7.309, 9.676], [6.736, 7.254, 5.623], [0.272, 10.402, 10.092], [0.376, 8.959, 7.673], [8.032, 5.595, 7.924], [9.531, 3.603, 8.484], [0.558, 3.048, 8.506], [3.46, 4.846, 8.504], [6.916, 9.828, 6.222], [-0.111, -0.66, 15.327], [5.286, 8.337, 11.79], [0.179, 8.973, 6.075], [4.008, 6.889, 5.238], [3.392, 2.081, 8.526], [5.607, 4.732, 5.608], [1.202, 3.996, 11.277], [7.649, 8.38, 6.414], [3.836, 6.4, 8.382], [9.908, 4.815, 6.103], [5.872, 1.86, 5.959], [9.502, 0.157, 11.06], [5.21, 6.528, 7.531], [1.198, 7.99, 9.976], [6.611, 3.912, 13.352], [7.77, 8.082, 8.024], [5.586, 8.042, 10.217], [9.433, 6.718, 9.86], [9.162, 8.438, 5.776], [3.307, 0.58, 7.904], [8.048, 6.821, 9.007], [9.377, 1.737, 11.476], [10.367, 4.066, 12.235], [0.934, 4.253, 5.998], [4.089, 1.029, 11.811], [4.21, 3.451, 8.79], [6.941, 0.319, 9.507], [6.312, 1.424, 10.493], [1.022, 9.352, 9.122], [9.504, 2.743, 12.728], [0.987, 2.714, 5.376], [4.562, 3.37, 10.37], [1.383, 4.032, 7.527], [1.86, 5.415, 5.364], [4.829, 0.07, 7.652], [1.101, 2.993, 10.011], [8.136, 3.462, 13.195], [2.594, 0.757, 6.449], [7.766, 3.491, 6.444], [5.704, 1.003, 15.992], [0.278, 0.039, 5.568], [2.464, 6.873, 5.835], [5.968, 9.49, 9.568], [0.528, 1.597, 7.757], [0.324, 6.86, 10.736], [1.073, 1.298, 6.228], [9.672, 8.472, 17.707], [3.724, 0.198, 14.196], [8.345, 8.574, 19.47], [1.976, 8.161, 23.07], [0.506, 8.164, 21.676], [2.122, 6.355, 19.386], [8.477, 8.172, 21.469], [1.978, 1.159, 23.069], [5.678, 6.235, 17.91], [9.748, 9.976, 19.884], [9.524, 2.974, 19.782], [0.831, 9.912, 23.49], [9.368, 9.711, 12.332], [1.977, 4.657, 23.067], [9.894, 2.91, 21.954], [3.552, 5.722, 14.98], [7.231, 4.662, 23.054], [3.275, 6.409, 23.44], [4.64, 6.411, 21.964], [5.275, 1.095, 19.349], [3.274, 9.91, 23.445], [6.545, 6.539, 15.995], [0.718, 4.082, 15.39], [4.436, 9.75, 19.816], [8.477, 1.161, 21.472], [1.602, 6.445, 16.499], [0.509, 4.659, 21.671], [4.638, 9.911, 21.967], [3.273, 4.554, 19.32], [8.102, 1.523, 15.509], [4.276, 4.716, 17.454], [9.764, 0.87, 17.634], [3.223, 8.165, 21.484], [6.91, 4.675, 18.312], [9.676, 6.43, 19.769], [6.928, 1.95, 18.594], [1.44, 0.111, 12.84], [5.753, 8.162, 21.671], [4.641, 2.91, 21.964], [0.528, 6.878, 18.222], [7.164, -0.368, 19.454], [5.755, 1.159, 21.677], [9.404, 7.266, 14.732], [9.896, 6.411, 21.953], [3.328, 8.11, 19.314], [8.528, 6.414, 23.422], [6.084, 9.909, 23.489], [7.23, 8.162, 23.056], [8.481, 4.663, 21.469], [8.806, 4.65, 18.792], [0.83, 2.911, 23.491], [8.526, 9.914, 23.432], [3.227, 1.158, 21.483], [1.553, 8.735, 18.53], [8.32, 7.638, 16.305], [8.921, 3.396, 17.13], [7.232, 1.16, 23.06], [9.892, 9.914, 21.957], [3.275, 2.906, 23.44], [3.507, 0.932, 16.12], [8.688, 1.182, 19.297], [5.755, 4.662, 21.67], [6.086, 2.914, 23.485], [0.833, 6.408, 23.485], [4.643, 6.372, 19.727], [8.525, 2.913, 23.425], [0.312, 9.141, 13.549], [3.227, 4.657, 21.484], [10.137, 2.261, 15.96], [0.509, 1.162, 21.675], [6.086, 6.413, 23.484], [4.141, 7.612, 17.452], [4.004, 1.295, 17.943], [0.667, -0.488, 17.136], [7.224, 7.446, 18.282], [6.161, 4.077, 14.913], [5.424, 6.127, 14.42], [3.192, 2.67, 15.017], [5.008, 9.686, 13.131], [4.521, 2.963, 19.885], [6.302, 5.444, 12.816], [0.421, 5.998, 14.201], [9.46, 5.93, 17.306], [3.031, 7.726, 15.683], [1.441, 1.345, 16.471], [5.668, 2.835, 12.643], [7.473, 9.399, 15.969], [2.54, 4.338, 16.214], [2.605, 1.64, 13.168], [1.886, 3.919, 18.09], [4.708, 8.059, 14.439], [1.734, 7.743, 14.171], [2.347, 3.405, 12.268], [2.616, 9.579, 16.342], [6.834, 2.94, 16.685]]}, "run_times": ["melt and quench of 2 cells with the learned potential PET-MAD, 64 runs (167 atoms): 2,305 to 6,877 s each on 4 vCPUs (AMD EPYC, Intel Xeon).", "r²SCAN relaxation, 128 runs (167 atoms): 154 to 1,148 s each on 16 vCPUs (AMD EPYC, Intel Xeon).", "HSE06 single point, 4 runs (167 atoms): 559 to 958 s each on 16 vCPUs (AMD EPYC, Intel Xeon)."]}